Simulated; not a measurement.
{"formula": "K4P2Se6·4H2O", "space_group": "Cmce", "property": "spin–orbit splittings at the band edges", "method": {"name": "r²SCAN with spin–orbit coupling", "program": "dft", "known_error": "In our tests on 11 semiconductors with no atom heavier than tellurium, r²SCAN's split-off energies were typically 5% under the measured ones (in Carrier and Wei, arXiv:cond-mat/0403409), while its gaps are usually too narrow, and its spin splittings have had only one test against measurement (Sakano et al., arXiv:1205.3005)."}, "notes": ["The bands, and so the gap, were made self-consistent with spin–orbit coupling, with no atom moved.", "The crystal has an inversion, which with time reversal keeps every level twofold, so no band's spins are split.", "Coordinates of k are in the reciprocal axes of the conventional cell.", "The remaining notes are on the crystal's structure and ground state.", "The gap in r²SCAN is typically 20 to 30% too narrow, by our tests."], "caution": "Some of these results are doubtful; see the notes after them.", "structure": {"cell": {"a": 11.804, "b": 12.677, "c": 11.904}, "sites": [["K", "8e", 0.25, 0.1599, 0.25], ["K", "8f", 0, 0.0345, 0.6399], ["H", "16g", 0.1113, 0.1874, 0.477], ["H", "16g", 0.2059, 0.1059, 0.4966], ["P", "8f", 0, 0.0833, 0.9634], ["O", "16g", 0.1371, 0.1182, 0.452], ["Se", "8f", 0, 0.1892, 0.1089], ["Se", "16g", 0.1542, 0.0953, 0.8617]], "relaxed_in": "r²SCAN", "starting_structure": "a calculated one from the Materials Project"}, "values": {"r²SCAN_gap_without_the_coupling_eV": 2.38, "r²SCAN_gap_with_the_coupling_eV": 2.35, "valence_top_at": "Γ", "conduction_bottom_at": "zone-boundary point k = (0, 1, 0)", "valence_spin_splitting_meV": 0, "valence_spin_splitting_coefficient_α_eV_Å": 0, "conduction_spin_splitting_meV": 0, "conduction_spin_splitting_coefficient_α_eV_Å": 0}, "ground_state": {"method": "r²SCAN", "program": "dft", "energy_above_hull_meV_per_atom": 0, "magnetic_order": "none"}, "notes_on_the_results": {"notes": ["Without the coupling, the valence edge at Γ has three levels within 184 meV. With it, the second pair of levels there lies 109 meV lower than the first, and the third 239 meV lower. The closest fit to one threefold level has a split-off energy of 141 meV. That doesn't count as a value, since without the coupling another level lies only 70 meV beyond them, and may be among those pairs.", "Without the coupling, the conduction edge isn't a threefold level that lies clear of the other bands, so it gets no split-off energy."]}, "run_times": {"this_property": ["r²SCAN+SOC single point with band energies (48 atoms, 16 k-points, with a search for the band edges over many further k-points): 55 s on 16 vCPUs (AMD EPYC)."]}}